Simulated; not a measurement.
{"formula": "CdZn3Se4", "space_group": "P-4m2", "property": "Seebeck coefficient against doping and temperature", "of": {"carriers": "electrons"}, "method": {"name": "Boltzmann equation at a constant relaxation time, on HSE06's bands with spin–orbit coupling, as our own script fitted them to its levels and r²SCAN's", "program": "The DFT code and BoltzTraP2 26.3.1", "known_error": "In our only tests with gaps over 1 eV in r²SCAN, on three oxides and TiCoSb, whose gaps reach 2.2 eV, it fell short of all 14 measured coefficients, typically by a third. Our checks add no k-points between the lines that a note describes, so a value can occasionally be off by several times what they show, above all where many bands cross near an edge, as in a supercell."}, "notes": ["Each mass is that of one parabolic band with as many electrons and the same conductivity or Seebeck coefficient.", "The values without an axis are for grains of all orientations side by side.", "While one sign of carrier conducts, the coefficient depends on how the relaxation time changes with energy, and not on its length. The second set of values has scattering in proportion to the density of states, which in doped crystals missed measurements by more, nearly always falling short, and sometimes had the wrong sign.", "The highest power factor is sought among the dopings of 10¹⁷ to 10²¹ per cm³ that give the coefficient the carriers' own sign, and leave the Fermi level within 0.5 eV of the gap.", "Doping only moves the Fermi level in the static crystal's bands, which is crude at 10²¹ per cm³. Phonon drag and polarons are left out, and whether the crystal can be so doped or so heated isn't calculated.", "The remaining notes are on the crystal's structure and ground state.", "The gap in r²SCAN+rVV10 is typically 20 to 30% too narrow, by our tests."], "caution": "Some of these results are doubtful; see the notes after them.", "values": {"net_doping_per_cm3": [1e+18, 1e+19, 1e+20, 1e+21], "seebeck_coefficient_microvolt_per_K": {"300 K": [-237, -84, -22, null], "600 K": [-327, -148, -44, null], "900 K": [-382, -195, -66, null]}, "seebeck_coefficient_with_scattering_by_density_of_states_microvolt_per_K": {"300 K": [-192, -52, -6, null], "600 K": [-274, -101, -13, null], "900 K": [-325, -141, -22, null]}, "seebeck_coefficient_by_axis_microvolt_per_K": {"a": {"300 K": [-237, -84, -22, null], "600 K": [-326, -148, -44, null], "900 K": [-382, -195, -66, null]}, "c": {"300 K": [-238, -84, -22, null], "600 K": [-327, -148, -44, null], "900 K": [-382, -196, -66, null]}}, "conductivity_over_relaxation_time_1e18_per_ohm_m_s": {"300 K": [0.2, 1.9, 14, null], "600 K": [0.19, 1.8, 14, null], "900 K": [0.18, 1.7, 13, null]}, "conductivity_over_relaxation_time_by_axis_1e18_per_ohm_m_s": {"a": {"300 K": [0.2, 1.9, 14, null], "600 K": [0.19, 1.8, 14, null], "900 K": [0.18, 1.7, 13, null]}, "c": {"300 K": [0.2, 1.9, 14, null], "600 K": [0.19, 1.8, 14, null], "900 K": [0.18, 1.7, 13, null]}}, "fermi_level_above_the_conduction_band_bottom_eV": {"300 K": [0.0, 0.12, 0.47, null], "600 K": [-0.06, 0.1, 0.47, null], "900 K": [-0.15, 0.06, 0.45, null]}, "conductivity_mass_in_electron_masses": {"300 K": [0.14, 0.15, 0.21, null], "600 K": [0.15, 0.16, 0.21, null], "900 K": [0.16, 0.16, 0.21, null]}, "seebeck_mass_in_electron_masses": {"300 K": [0.13, 0.14, 0.16, null], "600 K": [0.14, 0.14, 0.16, null], "900 K": [0.14, 0.14, 0.16, null]}, "highest_power_factor_over_relaxation_time_1e10_W_per_m_K2_s": {"300 K": 1.5, "600 K": 4.0, "900 K": 7.1}, "doping_at_that_power_factor_per_cm3": {"300 K": 4e+18, "600 K": 1e+19, "900 K": 2e+19}, "seebeck_coefficient_at_that_power_factor_microvolt_per_K": {"300 K": -133, "600 K": -136, "900 K": -137}, "gap_of_these_bands_eV": 1.99}, "structure": {"cell": {"a": 4.051, "c": 11.604}, "sites": [["Cd", "1a", 0, 0, 0], ["Zn", "1d", 0, 0, 0.5], ["Zn", "2f", 0.5, 0.5, 0.2616], ["Se", "2g", 0, 0.5, 0.1432], ["Se", "2g", 0, 0.5, 0.6192]], "relaxed_in": "r²SCAN+rVV10", "starting_structure": "a calculated one from the Alexandria database"}, "ground_state": {"method": "r²SCAN+rVV10", "program": "dft", "energy_above_hull_meV_per_atom": 10, "magnetic_order": "none"}, "notes_on_the_results": {"notes": ["The bands are r²SCAN's, corrected by a fit to HSE06's own levels at 40 k-points. Near the edges the fit misses a point that is left out of it by about 1 meV, on average.", "The bands have a gap of 1.99 eV, against a gap of 1.47 eV in r²SCAN with spin–orbit coupling.", "Within 0.3 eV of their bottom, the conduction bands have minima at Γ (one valley).", "The sums count the calculated bands' states within 1.2 eV of the band edges, with BoltzTraP2's limit on the Fermi function's argument (fd._FD_XMAX) set to 60. For the second set, our script finds the mean squared velocity at each energy in bins of 0.005 meV, on up to eight randomly shifted k-meshes.", "BoltzTraP2 interpolated the bands from 459 k-points that symmetry leaves distinct, and misses further points near the edges by about 1 meV. The crystal's lattice planes lie up to 11.6 Å apart, so each k-point near a band edge was put on a line of 16 across the zone, at right angles to those planes. As a check, the sums were repeated with lines of half as many, and with a Fourier series that is smoother from one line to the next, each time with other random shifts. That changes the given tables of Seebeck coefficients and conductivities by 3% or less, with a coefficient's size taken as at least 86 μV/K and at most 500.", "A null Seebeck coefficient at one doping is where the Fermi level would lie over 0.5 eV beyond the gap, which wasn't calculated."]}, "run_times": {"this_property": ["r²SCAN single point, 2 runs (8 atoms): 9 s (50 k-points) and 14 s (196 k-points) on 4 vCPUs (AMD EPYC).", "r²SCAN single point with band energies, 2 runs (8 atoms, 50 k-points): 7 s (bands at 3 k-points) and 16 s (bands at 58 k-points) on 4 vCPUs (AMD EPYC).", "r²SCAN+SOC single point with band energies, 6 runs (8 atoms, 50 k-points): from 16 s (bands at 30 k-points) to 34 s (bands at 117 k-points) on 16 vCPUs, summing to 2.7 min.", "r²SCAN+SOC single point with band energies, 2 runs (8 atoms, 50 k-points): 36 s (bands at 6 k-points) and 43 s (bands at 16 k-points) on 4 vCPUs (AMD EPYC).", "Gaussian-process model of a hybrid's correction to the bands, 3 runs: 1 to 2 s each on 4 vCPUs (AMD EPYC), summing to 5 s.", "HSE06+SOC single point with band energies, 2 runs (8 atoms, 16 k-points, light settings): 2.4 min (bands at 15 k-points) and 3.2 min (bands at 19 k-points) on 16 vCPUs (AMD EPYC).", "BoltzTraP2, band interpolation and Boltzmann transport, 3 runs (8 atoms, 12 bands): from 21 s to 29 s (both of those: 459 irreducible k-points) on 4 vCPUs (AMD EPYC), summing to 76 s.", "BoltzTraP2, band interpolation and search for valleys (8 atoms, 12 bands, 114 irreducible k-points): 10 s on 4 vCPUs (AMD EPYC).", "Together these used 2.5 vCPU-hours."]}}